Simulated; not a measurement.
{"formula": "KPb2LaBr8", "space_group": "P2/m", "property": "orbital make-up of the electronic states", "method": {"name": "r²SCAN+rVV10, with Löwdin's projections of the states", "program": "our DFT code", "known_error": "In our tests on 61 crystals, our DFT code and VASP agreed within 0.05 eV on a centre and 1 point on a share nine times in ten, but another choice of orbitals often changes a share by 10 to 60% of itself, and typically moves a centre by 0.1 eV, or by 0.3 for an early metal's d and 0.7 for a metal's p."}, "notes": ["Our DFT code projects the states on free atoms' orbitals, made orthogonal by Löwdin's method, and our own script averages over energy, so counts and shares are approximate.", "A shell's centre is the mean energy of the middle 80% of its filled states, over all its element's atoms, and its marks are the means around their 10% and 90% points. Its count includes its share of the bonds, so a formally empty shell has one too.", "Energies are from the valence-band top, and states are counted down to −12 eV, or −17 for K 3p, Pb 6s, Pb 6p, La 5d and Br 4p. A shell may have gaps between its marks, so its centre is a mean and needn't be a level. Weight in a distant band can pull a mark far out, and the centre too.", "The shares of the highest filled and the lowest empty state are means over any states that are degenerate with them. Those within 0.3 eV can differ, since a flatter band nearby can outweigh that state.", "The rest of the states lies in shells that aren't named, such as most elements' outer s, or in no orbital, as between the atoms. Most metals' empty p shells aren't projected on, so their neighbours' counts and shares take in part of that weight.", "The d shell of La is wide enough to take in part of the neighbours' states, so its weight in the filled states can be too high.", "The f shell of La is empty in the free atom, so its count is mixed in from other states, and its weight in the filled states depends much on the projection.", "r²SCAN puts the empty f levels of La too low, so their share of the lowest empty states can be too high.", "These states are calculated without spin–orbit coupling, which would split Br 4p and Pb 6p.", "The remaining notes are on the crystal's structure and ground state.", "Without spin–orbit coupling, the gap in r²SCAN+rVV10 of a halide of Tl or Pb is typically about 10% too narrow.", "With spin–orbit coupling a gap in r²SCAN+rVV10 is usually too narrow, so it needn't be nearer the real one than the gap without."], "structure": {"cell": {"a": 6.838, "b": 9.137, "c": 7.143, "beta": 90.54}, "sites": [["K", "1a", 0, 0, 0], ["Pb", "2l", 0.5, 0.2439, 0.5], ["La", "1b", 0, 0.5, 0], ["Br", "2m", 0.2556, 0, 0.63], ["Br", "2n", 0.2381, 0.5, 0.6545], ["Br", "4o", 0.2573, 0.269, 0.1458]], "relaxed_in": "r²SCAN+rVV10", "starting_structure": "a calculated one from the Alexandria database"}, "values": {"filled_shells": {"K 3p": {"electrons_per_atom": 6.0, "centre_eV": -11.94, "lower_mark_eV": -12.0, "upper_mark_eV": -11.9}, "Pb 6s": {"electrons_per_atom": 2.0, "centre_eV": -6.32, "lower_mark_eV": -7.6, "upper_mark_eV": -0.5}, "Pb 6p": {"electrons_per_atom": 1.3, "centre_eV": null, "lower_mark_eV": null, "upper_mark_eV": -1.7}, "La 5d": {"electrons_per_atom": 1.6, "centre_eV": null, "lower_mark_eV": null, "upper_mark_eV": -1.1}, "La 4f": {"electrons_per_atom": 0.2, "centre_eV": -1.13, "lower_mark_eV": -2.0, "upper_mark_eV": -0.5}, "Br 4p": {"electrons_per_atom": 5.5, "centre_eV": -1.46, "lower_mark_eV": -2.6, "upper_mark_eV": -0.6}}, "shares_within_0.3_eV_of_the_valence_band_top_percent": {"Br 4p": 81, "Pb 6s": 16, "La 5d": 1, "Pb 6p": 1, "La 4f": 1, "the rest": 1}, "shares_within_0.3_eV_of_the_conduction_band_bottom_percent": {"Pb 6p": 52, "La 4f": 26, "La 5d": 8, "Br 4p": 5, "the rest": 9}, "shares_of_the_highest_filled_state_percent": {"Br 4p": 81, "Pb 6s": 17, "La 5d": 1, "the rest": 1}, "shares_of_the_lowest_empty_state_percent": {"Pb 6p": 77, "Br 4p": 5, "La 5d": 3, "the rest": 15}}, "ground_state": {"method": "r²SCAN+rVV10", "program": "our DFT code", "energy_above_hull_meV_per_atom": 80, "magnetic_order": "none"}, "notes_on_the_results": {"notes": ["Part of Pb 6p lies far down, among the s bands, which pull its lower mark down to −13.7 eV, and can pull its centre too, which comes out at −3.60 eV, so neither is given as a value.", "Part of La 5d lies far down, among the s bands, which pull its lower mark down to −13.3 eV, and can pull its centre too, which comes out at −3.10 eV, so neither is given as a value.", "The highest energy at which K 3p holds most of the states is −11.87 eV, and the next band begins 4.70 eV above that."]}, "run_times": {"this_property": ["Our DFT code, r²SCAN+rVV10 single point with density of states (12 atoms, 48 k-points, 384-point k-mesh for the density of states): 17 s on 16 vCPUs (AMD EPYC)."]}}